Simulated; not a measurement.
{"formula": "TaAlGe", "space_group": "C2/c", "property": "electric field gradients and quadrupole couplings", "method": {"name": "r²SCAN", "program": "dft", "known_error": "In our tests on 74 crystals, 83 quadrupole couplings of various elements lay typically 10% from the measured ones, and within 25% four times in five, though small ones can be far off."}, "notes": ["The gradients are for atoms at rest. Vzz is the tensor's principal value of largest size. A coupling is the size of eQVzz/h, for the isotope's tabulated quadrupole moment Q (Stone, IAEA, INDC(NDS)-0833, 2021).", "Spin–orbit coupling is left out, which can move the gradients at and beside Ta. In our tests it moved some heavy elements' by next to nothing, and Bi's in Bi₂Se₃ by over half."], "caution": "Some of these results are doubtful; see the notes after them.", "values": {"sites": {"Ta": {"Vzz_1e21_V_per_m2": -7.24, "asymmetry": 0.3, "isotope": "181Ta", "quadrupole_coupling_size_MHz": 555, "highest_NQR_line_MHz": 118}, "Al": {"Vzz_1e21_V_per_m2": -1.79, "asymmetry": 0.68, "Vzz_axis": "at 43° to its shortest bond (to Al)", "isotope": "27Al", "quadrupole_coupling_size_MHz": 6.33, "highest_NQR_line_MHz": 1.77}, "Ge": {"Vzz_1e21_V_per_m2": -13.0, "asymmetry": 0.61, "isotope": "73Ge", "quadrupole_coupling_size_MHz": 61.4, "highest_NQR_line_MHz": 9.92}}}, "structure": {"cell": {"a": 5.069, "b": 8.555, "c": 5.116, "beta": 119.11}, "sites": [["Ta", "4e", 0, 0.1156, 0.25], ["Al", "4e", 0, 0.7769, 0.25], ["Ge", "4e", 0, 0.4467, 0.25]], "relaxed_in": "r²SCAN", "starting_structure": "a calculated one from the Alexandria database"}, "ground_state": {"method": "r²SCAN", "program": "dft", "energy_above_hull_meV_per_atom": 99, "magnetic_order": "none"}, "notes_on_the_results": {"notes": ["By Löwdin's projections, Al's p orbital along the axis of Vzz holds 0.79 electrons, and the two across it 0.73 each on average. These counts move charge from anions to cations, so they compare only between sites with like neighbours, and to about 0.03 electron. In our tests an imbalance of under 0.2 electron followed the gradient poorly.", "At Ta and Ge, a coarser mesh of k-points may change the gradient by up to a quarter, or by 0.04 × 10²¹ V/m² where it is small.", "The remaining notes are on the crystal's structure and ground state.", "Another structure of this formula, one from OQMD in space group Fdd2, lies 82 meV per atom below the crystal."]}, "run_times": {"this_property": ["r²SCAN single point with electric field gradients, 2 runs (6 atoms): 12 s (13×13×13 k-mesh) and 20 s (4,624 k-points) on 16 vCPUs (Intel Xeon).", "r²SCAN single point (6 atoms, 10×10×10 k-mesh): 38 s on 4 vCPUs (Intel Xeon).", "Together these used 11 vCPU-minutes."]}}